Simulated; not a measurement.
{"formula": "AgCuCdSiS4", "space_group": "I-4", "property": "surface energy and band edges", "of": {"face": "(1 0 3)", "terminations": ["S, with Si at 0.49 Å beneath it as cut", "Ag, with S at 0.46 Å beneath it as cut"]}, "method": {"name": "r²SCAN on a slab, with HSE06 for the band edges that are marked so", "program": "dft", "known_error": "In our tests on ten faces, ionisation energies were on average 0.4 eV off in HSE06 and 0.8 in r²SCAN, and up to 1.1 and 1.7 too low (MgO), and seven faces' affinities 0.3 and 0.4 eV off on average, and up to 0.9 and 1.2; the surface energy is untested."}, "notes": ["The cut breaks 3.6 Ag–S (2.53 Å), 3.6 Cu–S (2.30 Å), 1.8 Cd–S (2.57 Å) and 1.8 Si–S (2.14 Å) bonds per nm², for the two new faces together.", "The slab's two sides differ, so its energy and stress are their means, and any pair of numbers is in the order of the terminations.", "The slab is bare and stoichiometric. A learned potential (PET-OMat) chose its cut and starting positions, from which r²SCAN relaxed it, with its middle held. A reconstruction may have been missed.", "The remaining notes are on the crystal's structure and ground state.", "r²SCAN puts Cu's and Ag's filled d levels too high, so such a compound's gap is typically 0.6 to 1.1 eV too narrow, and can close."], "values": {"mean_surface_energy_J_per_m2": 0.49, "ionisation_energy_eV": [5.63, 5.43], "electron_affinity_eV": [4.36, 4.17], "ionisation_energy_hse06_eV": [6.23, 6.07], "electron_affinity_hse06_eV": [4.11, 3.95], "mean_tensile_surface_stress_averaged_over_directions_N_per_m": 0.4, "outer_atoms_move_out_from_slab_middle_A": [{"S": -0.15}, {"Ag": -0.7}]}, "structure": {"cell": {"a": 5.555, "c": 10.663}, "sites": [["Ag", "2a", 0, 0, 0], ["Cu", "2b", 0, 0, 0.5], ["Cd", "2c", 0, 0.5, 0.25], ["Si", "2d", 0, 0.5, 0.75], ["S", "8g", 0.1992, 0.2644, 0.6291]], "relaxed_in": "r²SCAN", "starting_structure": "a calculated one from the Open Quantum Materials Database", "slab": {"atoms": 48, "thickness_A": 18.0, "surface_cell": {"a": 5.56, "b": 10.27, "gamma": 105.7}}}, "ground_state": {"method": "r²SCAN", "program": "dft", "energy_above_hull_meV_per_atom": 11, "magnetic_order": "none"}, "run_times": {"this_property": ["The learned potential PET-OMat, first guess at the structure, which DFT may not use (8 atoms): 15 s on 4 vCPUs (AMD EPYC).", "The learned potential PET-OMat, screening and relaxations of candidate slabs, 3 runs (at most 128 atoms): from 52 s (1 face) to 4.6 min (14 faces) on 16 vCPUs, summing to 7.3 min.", "r²SCAN single point, 12 runs: from 14 s (32 atoms, 6 k-points, cell with vacuum) to 5.1 min (96 atoms, 30 k-points, cell with vacuum) on 16 vCPUs (AMD EPYC), summing to 11 min.", "r²SCAN single point, 7 runs: from 15 s (8 atoms, 80 k-points) to 34 s (24 atoms, 16 k-points, cell with vacuum) on 4 vCPUs (AMD EPYC), summing to 2.5 min.", "r²SCAN relaxation in a fixed cell, 6 runs (cell with vacuum): from 17 s (24 atoms, 9 k-points, 5 steps) to 64 s (48 atoms, 9 k-points, 8 steps) on 16 vCPUs (AMD EPYC), summing to 3.1 min.", "r²SCAN single point with band energies, 3 runs (cell with vacuum): from 53 s (32 atoms, 16 k-points, bands at 38 k-points) to 64 s (48 atoms, 8 k-points, bands at 22 k-points) on 16 vCPUs (AMD EPYC), summing to 3.0 min.", "r²SCAN single point with band energies, 2 runs (8 atoms, bands at 1 k-point): 7 s (4×4×4 k-mesh) and 8 s (5×5×5 k-mesh) on 4 vCPUs (AMD EPYC).", "HSE06 single point with band energies (8 atoms, 5×5×5 k-mesh, bands at 1 k-point): 17 s on 16 vCPUs (AMD EPYC).", "HSE06 single point, 3 runs (cell with vacuum): from 44 s (32 atoms, 4 k-points) to 89 s (32 atoms, 6 k-points) on 16 vCPUs (AMD EPYC), summing to 3.0 min.", "Together these used 7.6 vCPU-hours.", "These runs were for 4 cuts of its faces together."]}}